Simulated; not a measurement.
{"formula": "Ba2RhZn", "space_group": "P6_3/mmc", "property": "electric field gradients and quadrupole couplings", "method": {"name": "r²SCAN+rVV10", "program": "dft", "known_error": "In our tests on 74 crystals, 83 quadrupole couplings of various elements lay typically 10% from the measured ones, and within 25% four times in five, though small ones can be far off."}, "notes": ["The gradients are for atoms at rest. Vzz is the tensor's principal value of largest size. A coupling is the size of eQVzz/h, for the isotope's tabulated quadrupole moment Q (Stone, IAEA, INDC(NDS)-0833, 2021)."], "caution": "Some of these results are doubtful; see the notes after them.", "structure": {"cell": {"a": 4.432, "c": 16.997}, "sites": [["Ba", "4f", "1/3", "2/3", 0.6269], ["Rh", "2b", 0, 0, 0.25], ["Zn", "2c", "1/3", "2/3", 0.25]], "relaxed_in": "r²SCAN+rVV10", "starting_structure": "a calculated one from the Open Quantum Materials Database"}, "values": {"sites": {"Ba": {"Vzz_1e21_V_per_m2": -5.27, "asymmetry": 0.0, "isotope": "137Ba", "quadrupole_coupling_size_MHz": 30.1, "highest_NQR_line_MHz": 15.0}, "Rh": {"Vzz_1e21_V_per_m2": 6.97, "asymmetry": 0.0}, "Zn": {"Vzz_1e21_V_per_m2": 8.16, "asymmetry": 0.0, "Vzz_axis": "along c", "isotope": "67Zn", "quadrupole_coupling_size_MHz": 24.1, "highest_NQR_line_MHz": 7.23}}}, "ground_state": {"method": "r²SCAN+rVV10", "program": "dft", "energy_above_hull_meV_per_atom": 5, "magnetic_order": "none"}, "notes_on_the_results": {"notes": ["At Ba and Rh, a coarser mesh of k-points may change the gradient by up to a quarter, or by 0.04 × 10²¹ V/m² where it is small.", "The remaining notes are on the crystal's structure and ground state.", "The crystal lies 5 meV per atom above another structure of this formula, one from OQMD in space group P6_3/mmc too but with its atoms arranged differently."]}, "run_times": {"this_property": ["r²SCAN+rVV10 single point with electric field gradients, 2 runs (8 atoms): 10 s (784 k-points) and 16 s (1,805 k-points) on 16 vCPUs (AMD EPYC)."]}}